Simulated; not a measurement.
{"material": "amorphous Ge₃₄Sb₁₃S₃₀Te₂₃", "nominal_atomic_percent": {"Ge": 34.0, "S": 30.0, "Sb": 13.0, "Te": 23.0}, "how_its_cells_were_made": "A learned potential (a NEP) cooled 6 melts of about 100 atoms (starting temperature 1200 K) at 0.7 K/ps, under 0.3 GPa, and another, PET-MAD, annealed them. VASP, in r²SCAN+rVV10 without spin, then relaxed each glass's atoms and volume at 0 K. The melts were cooled under a load, which was chosen to bring six trial glasses near their measured densities. So fast a quench leaves more disorder than a real glass has, and the composition may really crystallise or unmix.", "cell": "Number 2 of 6. One cell's values scatter about the glass's.", "atoms_in_the_cell": {"Ge": 34, "S": 30, "Sb": 14, "Te": 23}, "structure": {"method": "A learned potential's quench, last relaxed in r²SCAN+rVV10 by our DFT code.", "cubic_cell_side_angstrom": 14.167, "positions_angstrom": {"Ge": [[14.11, 5.36, 13.52], [5.36, 6.12, 3.02], [2.02, 9.31, 9.9], [2.17, 2.51, 7.01], [10.58, 4.94, 1.14], [9.21, 10.89, 12.74], [3.89, 5.66, 11.98], [5.45, 0.65, 5.74], [6.75, 7.51, 10.85], [2.67, 11.92, 12.38], [4.08, 6.64, 8.4], [1.28, 10.3, 6.69], [3.22, 12.65, 8.78], [12.97, 7.61, 13.62], [2.35, 13.97, 4.16], [7.0, 0.72, 9.45], [13.09, 0.86, 6.5], [4.82, 11.37, 5.28], [12.98, 0.68, 2.98], [10.36, 9.05, 11.32], [9.77, 1.12, 0.72], [0.51, 6.73, 9.37], [8.84, 11.05, 8.19], [7.53, 7.51, 5.66], [9.39, 2.44, 12.72], [8.11, 4.45, 8.86], [8.35, 12.0, 10.57], [2.17, 0.07, 11.75], [5.33, 11.53, 7.8], [6.8, 0.12, 12.94], [13.24, 11.2, 11.24], [0.36, 6.88, 2.6], [10.54, 8.2, 2.62], [9.82, 7.66, 8.45]], "S": [[11.7, 11.51, 13.12], [3.13, 0.28, 6.33], [10.76, 9.8, 9.11], [9.15, 14.01, 9.89], [3.77, 7.62, 10.55], [2.96, 9.18, 7.65], [3.7, 11.06, 10.56], [2.0, 5.54, 7.95], [9.12, 4.61, 13.39], [0.17, 1.74, 8.06], [6.28, 12.88, 11.23], [10.91, 7.2, 0.25], [1.77, 7.23, 4.34], [0.88, 10.66, 12.68], [7.15, 2.21, 12.16], [5.43, 13.2, 4.07], [8.62, 13.47, 13.93], [6.86, 9.41, 12.31], [8.28, 2.41, 7.7], [6.08, 5.94, 12.62], [3.32, 0.48, 9.88], [9.33, 7.08, 10.77], [13.58, 9.17, 6.39], [8.54, 5.52, 6.66], [14.14, 13.82, 4.84], [6.56, 13.48, 7.37], [12.64, 8.48, 11.51], [6.13, 9.76, 4.29], [12.22, 9.87, 2.38], [7.94, 1.97, 1.9]], "Sb": [[7.23, 8.04, 0.19], [4.72, 8.4, 1.7], [1.72, 4.97, 1.26], [4.9, 0.28, 0.68], [0.36, 5.74, 5.73], [4.94, 3.84, 6.02], [12.35, 11.03, 4.98], [8.25, 11.13, 4.29], [7.77, 3.47, 5.45], [0.11, 9.21, 1.24], [11.78, 5.01, 11.05], [6.99, 3.91, 0.73], [9.66, 0.34, 5.45], [12.34, 13.84, 13.6]], "Te": [[2.31, 11.07, 4.34], [2.92, 1.81, 13.52], [7.96, 5.79, 2.83], [12.3, 6.07, 3.68], [4.55, 3.68, 2.67], [1.12, 3.25, 4.57], [11.48, 2.51, 5.32], [13.79, 0.12, 11.14], [0.49, 4.5, 11.09], [10.72, 13.14, 3.2], [4.89, 6.72, 5.54], [12.58, 3.42, 0.14], [12.27, 5.82, 8.36], [7.11, 8.92, 8.01], [10.7, 2.54, 10.42], [0.64, 12.17, 8.36], [11.42, 13.07, 7.27], [2.84, 7.25, 14.06], [5.29, 4.16, 8.89], [0.15, 13.17, 1.25], [8.67, 10.32, 1.52], [4.07, 11.76, 0.39], [10.17, 9.26, 5.41]]}}, "density": {"method": "The volume that VASP's r²SCAN+rVV10 gave after the learned potential's quench.", "known_error": "It was about 4% under the measured density in 32 chalcogenide glasses and films.", "g_per_cm3": 4.71}, "thermal_conductivity": {"method": "Calculated by the harmonic theory of Allen and Feldman, in r²SCAN+rVV10 without spin, by our plane-wave PAW DFT code. That relaxed the cell's atoms again at its volume, to 0.003 eV/Å, and found its force constants by perturbation theory, at 300 eV and Γ. They were interpolated to 4×4×4 wavevectors, with the long-ranged forces of the Born charges. A mode's diffusivity sums its couplings to the others by the heat flux, and we gave that sum's delta function a Gaussian's standard deviation of 0.42 meV, which is four spacings of the lower half of the modes. The modes have Bose–Einstein statistics, and the structure is frozen at every temperature. Anharmonicity, the long free paths of sound waves, any electrons' heat and a film's interfaces are left out.", "known_error": "It usually reads low, and it failed its check on changes. For about 35 chalcogenide glasses and films at room temperature, it gave a median of about 0.75 of the measured value, and 0.6 to 1.15 for eight in ten. Most bulk selenides read about 0.7, as did Ge₂Sb₂Te₅, the best-measured film, while one laboratory's films and two Te-rich glasses mostly read high. It followed the changes among bulk Ge–Ga–Se glasses, but among like tellurides it did worse than assuming none. Other temperatures are unchecked, and many such glasses soften or crystallise below 600 K.", "at_300_k_w_per_m_k": 0.17, "along_x_y_and_z_at_300_k_w_per_m_k": [0.193, 0.148, 0.17], "by_temperature_w_per_m_k": {"100 K": 0.15, "150 K": 0.161, "200 K": 0.166, "250 K": 0.169, "300 K": 0.17, "400 K": 0.172, "500 K": 0.173, "600 K": 0.173}}, "dielectric_response": {"method": "Perturbation theory in r²SCAN+rVV10 by our DFT code, on one shifted k-point, with the ions' part from the harmonic modes at Γ. One soft mode can dominate that part in a cell.", "known_error": "These weren't checked against measurements, and defect levels in a quenched cell's gap can inflate them. In 99 chalcogenide cells the electronic constant was a median 6% above that of a method in VASP, and the static one 9%. In this cell, the program warned that the k-points may be too few for this response.", "electronic_dielectric_constant": 14.2, "static_dielectric_constant": 33.1, "mean_born_charges_e": {"Ge": 2.28, "S": -2.54, "Sb": 2.52, "Te": -1.59}}, "run_times": ["r²SCAN+rVV10 relaxation, perturbation theory with a field and Allen–Feldman sums in our DFT code (101 atoms): 808 s on 16 vCPUs (AMD EPYC)."]}